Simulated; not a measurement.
{"formula": "ScZrSi", "space_group": "P-62m", "property": "altermagnetism and spin splitting", "method": {"name": "r²SCAN", "program": "dft", "known_error": "Its classing of a given order agreed with a second analysis for all 137 antiferromagnets in our tests, so it is as sure as the calculated order and structure."}, "caution": "The crystal's structure or ground state is in some doubt; see the notes after the results.", "structure": {"cell": {"a": 7.342, "c": 3.796}, "sites": [["Sc", "3f", 0.2594, 0, 0], ["Zr", "3g", 0.5945, 0, 0.5], ["Si", "1b", 0, 0, 0.5], ["Si", "2c", "1/3", "2/3", 0]], "relaxed_in": "r²SCAN", "starting_structure": "a calculated one from the Alexandria database"}, "values": {"is_altermagnet": false, "largest_spin_moment_within_a_sphere_μB": 0.4}, "ground_state": {"method": "r²SCAN", "program": "dft", "energy_above_hull_meV_per_atom": 62, "magnetic_order": "antiferromagnetic"}, "notes_on_the_results": {"notes": ["In the calculated order, spins are opposed in all of the Zr–Zr pairs at 3.80 Å and in 2/3 at 3.86 Å. The real crystal's pattern can be another.", "It isn't an altermagnet, since a translation takes one spin's atoms to the other's, which makes the two spins' bands the same at every k-point. None of the orders that were searched is one.", "The remaining notes are on the crystal's structure and ground state.", "DFT often gives a metal weak moments that the real one lacks, so this one's may not be real."]}}